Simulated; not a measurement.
{"material": "amorphous Si₇₁Ca₁₉B₁₀ oxynitride with 71% N", "nominal_atomic_percent": {"B": 4.35, "Ca": 8.26, "N": 40.12, "O": 16.39, "Si": 30.88}, "how_its_cells_were_made": "The learned potential PET-MAD-S 1.6 cooled 6 melts of about 100 atoms (starting temperature 3600 to 4400 K) at 99 to 120 K/ps, with its pressure corrected to DFT's, to 45% of their starting temperature, and then to 300 K in a few ps. VASP, in r²SCAN+rVV10 without spin, then relaxed each glass's atoms and volume at 0 K. Springs kept the hot anions from pairing. So fast a quench leaves more disorder than a real glass has, and the composition may really crystallise or unmix.", "caution": "Some of these results are doubtful; see the notes after them.", "cell": "Number 3 of 6. One cell's values scatter about the glass's.", "atoms_in_the_cell": {"B": 4, "Ca": 8, "N": 40, "O": 16, "Si": 31}, "structure": {"method": "A learned potential's quench, last relaxed in r²SCAN+rVV10 by our DFT code.", "cubic_cell_side_angstrom": 10.703, "positions_angstrom": {"B": [[9.76, 0.15, 4.5], [5.9, 1.72, 0.05], [3.48, 4.4, 10.66], [10.04, 5.14, 9.88]], "Ca": [[2.81, 9.72, 1.04], [3.76, 2.21, 8.86], [7.94, 3.71, 0.62], [6.57, 0.33, 6.01], [1.67, 6.36, 0.64], [0.2, 8.43, 8.38], [5.78, 3.34, 3.64], [5.26, 8.03, 4.37]], "N": [[6.46, 0.44, 10.12], [8.17, 6.08, 4.75], [4.96, 9.44, 2.01], [0.18, 9.93, 4.6], [6.72, 6.94, 8.49], [3.29, 5.42, 9.75], [6.59, 5.35, 2.43], [9.51, 10.1, 10.3], [10.58, 7.04, 4.44], [7.6, 3.29, 5.26], [1.51, 5.29, 2.98], [5.21, 1.66, 1.33], [2.72, 3.08, 0.11], [7.84, 4.72, 7.25], [1.78, 8.1, 2.79], [5.74, 5.81, 5.5], [5.21, 8.78, 9.08], [8.84, 5.63, 9.68], [3.5, 4.59, 6.91], [6.02, 2.79, 9.84], [10.16, 3.02, 6.81], [7.34, 8.73, 0.14], [1.83, 9.01, 6.71], [7.89, 1.75, 7.68], [5.3, 0.76, 7.9], [0.36, 1.84, 9.41], [3.08, 2.35, 2.95], [7.34, 10.43, 1.94], [5.26, 0.77, 3.95], [9.76, 1.58, 4.49], [9.87, 8.95, 2.29], [7.31, 7.98, 2.91], [9.29, 7.12, 7.22], [1.62, 3.25, 5.03], [4.33, 4.4, 1.14], [3.84, 4.53, 4.16], [9.98, 4.02, 4.06], [4.03, 7.09, 7.43], [3.1, 6.89, 5.06], [0.51, 4.66, 10.26]], "O": [[1.71, 6.53, 7.63], [0.1, 2.42, 1.04], [3.66, 0.17, 9.99], [2.0, 2.58, 7.55], [2.6, 0.23, 4.85], [3.95, 2.23, 5.69], [5.62, 7.04, 0.6], [0.61, 0.58, 6.84], [5.94, 8.8, 6.34], [7.79, 2.75, 2.63], [3.98, 6.7, 2.48], [8.5, 10.17, 4.35], [9.31, 5.9, 2.34], [0.72, 0.02, 0.94], [8.62, 1.44, 0.3], [0.82, 8.27, 10.67]], "Si": [[8.34, 9.4, 2.9], [3.15, 5.78, 8.15], [3.7, 1.3, 4.32], [6.38, 8.65, 1.55], [5.16, 5.8, 1.7], [10.53, 9.33, 0.72], [5.51, 7.89, 7.6], [6.33, 7.79, 9.9], [8.2, 6.11, 8.17], [2.59, 7.57, 6.58], [3.83, 2.72, 1.45], [6.59, 1.61, 8.68], [8.4, 3.12, 6.9], [5.66, 0.27, 2.37], [1.4, 10.29, 5.77], [4.13, 5.47, 5.51], [0.98, 3.06, 10.54], [9.37, 6.86, 5.62], [2.42, 3.87, 3.64], [10.51, 5.51, 3.45], [8.66, 2.87, 3.92], [10.7, 2.92, 5.16], [7.17, 5.02, 5.7], [10.25, 1.06, 0.09], [7.9, 10.49, 0.18], [0.34, 8.53, 3.55], [2.78, 3.23, 6.26], [5.02, 10.42, 9.23], [2.57, 6.74, 3.42], [7.82, 6.31, 3.05], [0.46, 1.96, 7.73]]}}, "density": {"method": "The volume that VASP's r²SCAN+rVV10 gave after the learned potential's quench.", "known_error": "It was 4% from the measured density (root mean square) in 45 oxide glasses and dense films.", "g_per_cm3": 2.78}, "thermal_conductivity": {"method": "Calculated by the harmonic theory of Allen and Feldman, in r²SCAN+rVV10 without spin, by our plane-wave PAW DFT code. That relaxed the cell's atoms again at its volume, to 0.003 eV/Å, and found its force constants by perturbation theory, at 500 eV and Γ. They were interpolated to 4×4×4 wavevectors, with the long-ranged forces of the Born charges. A mode's diffusivity sums its couplings to the others by the heat flux, and we gave that sum's delta function a Gaussian's standard deviation of 1.7 meV, which is four spacings of the lower half of the modes. The modes have Bose–Einstein statistics, and the structure is frozen at every temperature. Anharmonicity, the long free paths of sound waves, any electrons' heat and a film's interfaces are left out.", "known_error": "It usually reads low, and it failed its check on films. For about 55 bulk oxide glasses at room temperature, it gave a median 0.8 of the measured value, and 0.65 to 1.1 for eight in ten. About a quarter of those were measured as diffusivities, which we multiplied by our own heat capacities. For 19 oxide and nitride films the median was 0.8 too, but that range was 0.5 to 1.6, and it predicted the changes between one laboratory's films no better than assuming none. In–Zn and In–Ga–Zn oxides read 0.45 to 0.75, and no oxide of Hf or Zr could be checked. Other temperatures are nearly unchecked, and the cold values can be much lower still, as Si₃N₄'s was at 100 K.", "at_300_k_w_per_m_k": 0.998, "along_x_y_and_z_at_300_k_w_per_m_k": [1.01, 1.02, 0.961], "by_temperature_w_per_m_k": {"100 K": 0.419, "150 K": 0.634, "200 K": 0.793, "250 K": 0.91, "300 K": 0.998, "400 K": 1.12, "500 K": 1.19, "600 K": 1.23}}, "dielectric_response": {"method": "Perturbation theory in r²SCAN+rVV10 by our DFT code, on a shifted 2×2×2 mesh, with the ions' part from the harmonic modes at Γ. One soft mode can dominate that part in a cell.", "known_error": "These weren't themselves checked against measurements. In 356 oxide cells both constants were a median 2% above those of a method in VASP, whose static constant erred by about 25% against measured oxides. That one was 1.6 to 1.8 times too high for five of nine films with much La or Zr, and only 0.4 to 0.6 of the four highest measured constants, those of Nb₂O₅, SrTa₂O₆, LaLuO₃ and a bismuth borate.", "electronic_dielectric_constant": 3.49, "static_dielectric_constant": 9.67, "mean_born_charges_e": {"B": 1.81, "Ca": 2.44, "N": -2.3, "O": -1.99, "Si": 3.13}}, "notes_on_the_results": {"caution": ["In this cell, as last relaxed in r²SCAN+rVV10 by our DFT code, boron has only two neighbours within 2 Å at 1 of 4 sites. The learned potential's fast quench often leaves such atoms, which a real glass needn't have. In r²SCAN+rVV10, cells with them typically have a harmonic mode at 1,800 to 2,100 cm⁻¹, which cells without them lack."]}, "run_times": ["r²SCAN+rVV10 relaxation, perturbation theory with a field and Allen–Feldman sums in our DFT code (99 atoms): 327 s on 16 vCPUs (AMD EPYC)."]}